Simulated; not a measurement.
{"formula": "RaAc2Mn2O7", "space_group": "I4/mmm", "property": "relaxed structure and formation energy", "method": {"name": "r²SCAN+U (U = 1.7 eV on Mn)", "program": "dft", "known_error": "On oxides and halides with a U in our tests, it missed measured formation enthalpies by 0.03 eV per atom and volumes by 1% on average."}, "notes": ["DFT took every step of the relaxation. No distortion of lower symmetry was looked for, except any that an order of spins or orbitals brings, so the crystal may be unstable against one.", "The values with spin–orbit coupling rest on a further run, with no atom moved and the spins started along c. All the others leave it out.", "The hull is built from a list of measured and predicted phases of these elements, in the same method. Most of those were relaxed by a learned potential and then loosely by DFT, which in a few left the potential's cell as it was.", "The energies of the metals with a U, and of O₂, F₂ and Cl₂, each have a shift that is fitted to measured formation enthalpies.", "The states at the Fermi level are averaged over about 0.1 eV.", "A label such as O1 counts that element's sites, in the structure's order.", "The formation energy is relative to bcc Ra, Mn's fitted energy, fcc Ac and O₂'s fitted energy.", "Our list of phases has no other structure of this formula, so none was compared.", "Nearly all the compounds of Ra from which the hull is built are copies of like elements' compounds, so a missing competing phase is likelier than usual.", "Radium and actinium have no stable isotopes, so this crystal is radioactive.", "r²SCAN+U can choose the wrong magnetic order, or give one to a crystal that really has none."], "caution": "Some of these results are doubtful; see the notes after them.", "structure": {"cell": {"a": 4.006, "c": 21.383}, "sites": [["Ra", "2a", 0, 0, 0], ["Mn", "4e", 0, 0, 0.4045], ["Ac", "4e", 0, 0, 0.1806], ["O", "2b", 0, 0, 0.5], ["O", "4e", 0, 0, 0.2983], ["O", "8g", 0, 0.5, 0.1035]], "relaxed_in": "r²SCAN+U (U = 1.7 eV on Mn)", "before_relaxation": {"source": "a guess, made by putting other elements into another crystal's structure, with its cell estimated from like compounds, by learned potentials and a fit to DFT's volumes", "space_group": "I4/mmm", "cell": {"a": 3.985, "c": 21.282}, "sites": [["Ra", "2a", 0, 0, 0], ["Mn", "4e", 0, 0, 0.4064], ["Ac", "4e", 0, 0, 0.1799], ["O", "2b", 0, 0, 0.5], ["O", "4e", 0, 0, 0.2993], ["O", "8g", 0, 0.5, 0.1008]]}}, "values": {"formation_energy_eV_per_atom": -2.953, "energy_above_hull_meV_per_atom": 0, "band_gap_eV": 0.0, "states_at_fermi_level_per_eV_per_atom": 0.08, "unenhanced_sommerfeld_coefficient_mJ_per_K2_per_mol_of_atoms": 0.2, "density_g_per_cm3": 8.73, "volume_Å3_per_atom": 14.3, "magnetic_order": "ferromagnetic", "kind_of_order_is_decided_in_this_method": false, "net_moment_μB_per_formula_unit": 8.0, "formation_energy_with_spin_orbit_eV_per_atom": -2.95, "band_gap_with_spin_orbit_eV": 0.0, "states_at_fermi_level_with_spin_orbit_per_eV_per_atom": 0.08, "dimensions_of_bonding": 3, "is_polar": false, "nearest_neighbours_Å": {"Mn–O": 2.01, "Ac–O": 2.52, "Ra–O": 2.83}, "neighbours": {"Ra": "12 O (4 at 2.83 and 8 at 2.98 Å) [RaO₁₂ cuboctahedron]", "Mn": "6 O (4 at 2.01, 1 at 2.04 and 1 at 2.27 Å) [MnO₆ octahedron, uneven bonds, angles 85 to 95°]", "Ac": "9 O (1 at 2.52, 4 at 2.60 and 4 at 2.87 Å)", "O1": "2 Mn at 2.04 Å (180° apart) and 4 Ra at 2.83 Å", "O2": "1 Mn at 2.27 Å and 5 Ac (1 at 2.52 and 4 at 2.87 Å)", "O3": "2 Mn at 2.01 Å (170° apart), 2 Ac at 2.60 Å and 2 Ra at 2.98 Å"}, "shortest_distances_of_other_pairs_Å": {"Mn–Ac": 3.37, "Ra–Mn": 3.49, "Ra–Ac": 3.86}, "lowest_mixture_of_other_formulas": [{"formula": "AcMnO3", "space_group": "R-3c", "share_of_atoms": 0.833, "formation_energy_eV_per_atom": -3.02, "structure_is_by_analogy": true}, {"formula": "RaO", "space_group": "Fm-3m", "share_of_atoms": 0.167, "formation_energy_eV_per_atom": -2.601, "structure_is_by_analogy": true}], "energy_above_that_mixture_meV_per_atom": -2}, "notes_on_the_results": {"notes": ["Through its 12 O, Ra shares faces with 4 Ra, 8 Mn and 2 Ac, and corners with 4 Ra and 8 Ac. Through its 6 O, Mn shares faces with 4 Ra and 4 Ac, and corners with 5 Mn (Mn–O–Mn 170 to 180°) and 1 Ac. Through its 9 O, Ac shares faces with 1 Ra, 4 Mn and 4 Ac, edges with 4 Ac, and corners with 4 Ra, 1 Mn and 4 Ac.", "The relaxed crystal is itself among the listed phases, one built by analogy with a form of BaNd₂Mn₂O₇.", "The magnetic order is undecided, since the lowest states are too close to rank with confidence.", "The Mn ions lie on a symmetry axis and, by a rough count from the net moment, may have their d level partly filled, and no run started from a Jahn–Teller distortion that alternates from ion to ion. So r²SCAN+U could have missed a gap that needs such a distortion, or an order of the orbitals or charges.", "Occupations of the d shells' natural orbitals, out of 1 for each spin, with U = 1.7 eV on Mn: Mn, majority 1.00, 0.99 × 2, 0.83, 0.73 and minority 0.18, 0.16, 0.07 × 3.", "The electrons with a U may settle in several states, and this is the lowest that a search found in this cell.", "The crystal comes out as a metal with its U, which suits insulators: a U favours moments, and an order of charges or orbitals that would open a gap can be missed."]}, "run_times": {"relaxation_and_ground_state": ["r²SCAN+U single point, 14 runs (spin-polarised): from 19 s (12 atoms, 49 k-points, light settings) to 2.1 min (24 atoms, 50 k-points, light settings) on 4 vCPUs (Intel Xeon), summing to 14 min.", "r²SCAN+U single point, 9 runs (spin-polarised): from 21 s (12 atoms, 8×8×8 k-mesh, light settings) to 3.5 min (48 atoms, 128 k-points, light settings) on 16 vCPUs (Intel Xeon), summing to 10 min.", "r²SCAN+U search for the lowest filling of the orbitals, 2 runs (12 atoms, 25 k-points, spin-polarised, light settings): 15 to 30 s each on 4 vCPUs (Intel Xeon).", "r²SCAN+U relaxation, 3 runs (spin-polarised): from 90 s (24 atoms, 60 k-points, 2 steps) to 5.8 min (24 atoms, 75 k-points, 15 steps) on 16 vCPUs (Intel Xeon), summing to 9.0 min.", "r²SCAN+U single point with band energies, 2 runs (12 atoms, 576 k-points, spin-polarised): 38 s (bands at 7 k-points) and 52 s (bands at 119 k-points) on 16 vCPUs (Intel Xeon).", "r²SCAN+U single point with density of states (12 atoms, 147 k-points, 1,176-point k-mesh for the density of states, spin-polarised): 33 s on 16 vCPUs (Intel Xeon).", "r²SCAN+U+SOC single point with density of states (12 atoms, 147 k-points, 1,176-point k-mesh for the density of states): 4.5 min on 16 vCPUs (Intel Xeon).", "Together these used 7.9 vCPU-hours."]}}